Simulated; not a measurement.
{"formula": "LuPt3", "space_group": "Pm-3m", "property": "relaxed structure and ground state", "method": {"name": "PBE", "program": "dft", "in_general": "The crystal is relaxed with density functional theory in a plane-wave PAW code, using PBE, a GGA functional, with spin. DFT starts from a learned potential's guess (PET-MAD or PET-OMat) where that lies near the starting structure, and from the starting structure too where the guess goes far. A few collinear magnetic orders are tried wherever a moment survives, and the relaxation keeps the starting symmetry unless such an order lowers it. All this is at 0 K, for perfectly ordered crystals, without zero-point energy, spin–orbit coupling, a Hubbard U or long-range dispersion forces."}, "values": {"volume_Å3_per_atom": 17.03, "density_g_per_cm3": 18.53, "formation_energy_eV_per_atom": -1.025, "band_gap_eV": 0.0, "magnetic_order": "none"}, "structure": {"cell": {"a": 4.084}, "sites": [["Lu", "1a", 0, 0, 0], ["Pt", "3c", 0, 0.5, 0.5]], "relaxed_in": "PBE", "starting_structure": "a measured one from the Crystallography Open Database", "before_relaxation": {"space_group": "Pm-3m", "cell": {"a": 4.027}, "sites": [["Lu", "1a", 0, 0, 0], ["Pt", "3c", 0, 0.5, 0.5]]}}, "measured": ["Measured at an unlisted temperature: a = 4.027 Å (Erdmann and Keller, Journal of Solid State Chemistry 7, 40, 1973; COD 1523563). The relaxed volume is 4.3% larger."], "notes_on_the_results": {"notes": ["Relaxed LuPt₃: space group Pm-3m, 4 atoms in the primitive cell, 17.03 Å³ per atom, 18.53 g/cm³", "Neighbours: Lu has 12 Pt at 2.89 Å [cuboctahedron]. Pt has 4 Lu at 2.89 Å and 8 Pt at 2.89 Å [cuboctahedron].", "Formation energy: −1.025 eV per atom, from hcp Lu (space group P6_3/mmc) and fcc Pt (space group Fm-3m).", "Magnetism: no moments. No lower state came from starting with parallel spins.", "Band gap (PBE): none, so it is a metal. The density of states at the Fermi level, averaged over about 0.1 eV, is 0.81 per eV per atom."]}, "run_times": {"this_calculation": ["PBE single point, 4 runs (4 atoms): from 3 s to 5 s (both of those: 500 k-points, spin-polarised, light settings) on 4 vCPUs, summing to 16 s.", "PBE relaxation, 2 runs (4 atoms, 5 steps): 4 s (9×9×9 k-mesh) and 9 s (3,456 k-points) on 4 vCPUs (AMD EPYC).", "PBE single point with band energies (4 atoms, 686 k-points, bands at 140 k-points): 7 s on 4 vCPUs (Intel Xeon).", "Together these used 2.4 vCPU-minutes."]}}